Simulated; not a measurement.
{"formula": "Hf3Ni4Bi2Sb2", "space_group": "I-42m", "property": "electronic permittivity and Born charges", "method": {"name": "HSE06 perturbation theory, with the ions held, on the structure from r²SCAN", "program": "dft", "known_error": "In our tests of HSE06 on 19 crystals without moments, the electronic permittivity was typically 2% from the measured one, and at worst 35% too low."}, "notes": ["The structure's stability wasn't tested in HSE06.", "The values leave out spin–orbit coupling.", "The remaining notes are on the crystal's structure and ground state.", "Without spin–orbit coupling, the gap in r²SCAN of a compound of Pb, Bi or Po can be far wider than the real one, as it is in PbTe and Bi₂Te₃."], "caution": "Some of these results are doubtful; see the notes after them.", "structure": {"cell": {"a": 6.09, "c": 12.142}, "sites": [["Hf", "2a", 0, 0, 0], ["Hf", "4d", 0, 0.5, 0.25], ["Ni", "8i", 0.2375, 0.2375, 0.1335], ["Bi", "4c", 0, 0.5, 0], ["Sb", "4e", 0, 0, 0.2618]], "relaxed_in": "r²SCAN", "starting_structure": "a calculated one from the Open Quantum Materials Database"}, "values": {"electronic_permittivity": null, "refractive_index": null, "principal_refractive_indices": null, "birefringence": null, "reflectance_below_the_gap": null, "electronic_polarisability_Å3_per_formula_unit": null, "electronic_permittivity_tensor": null, "born_charges_e": null}, "ground_state": {"method": "r²SCAN", "program": "dft", "energy_above_hull_meV_per_atom": 0, "magnetic_order": "none"}, "notes_on_the_results": {"notes": ["Those differ slightly, which adds to the error of any difference between the runs, and can by itself fail a check.", "The numbers that follow are only as calculated, and are too unsure to count as results. The response to a field didn't converge with the k-points of our usual mesh, and no finer one was run.", "Electronic permittivity ε∞, with the ions held: 16.40 in the plane of a and b and 16.40 along c, with a mean of 16.40. Well below the gap and above the vibrations, the mean gives a refractive index of 4.050, and the birefringence is 0.001, with the lower index for a field along c.", "Born charges in e, as means over directions: Hf1 +2.87 (principal values +2.12, +3.24 and +3.24), Hf2 +2.82 (principal values +2.64, +2.64 and +3.18), Ni −2.84 (principal values −3.05, −3.01 and −2.47), Bi +0.53 (principal values +0.12, +0.22 and +1.24), Sb +0.90 (principal values +0.64, +0.83 and +1.23).", "Where the gap without exact exchange is narrow or closed, as it is here, HSE06's electronic permittivity can be far off."]}, "run_times": {"this_property": ["HSE06 single point (11 atoms, 32 k-points): 25 s on 16 vCPUs (Intel Xeon).", "HSE06 DFPT permittivity and Born charges with their ground state (11 atoms, 32 k-points): 38 min on 16 vCPUs (Intel Xeon).", "r²SCAN DFPT permittivity and Born charges with their ground state (11 atoms, 32 k-points): 9.6 min on 4 vCPUs (Intel Xeon).", "r²SCAN DFPT permittivity and Born charges with their ground state (11 atoms, 5×5×5 k-mesh, further k-points of its own for the field's response): 53 s on 16 vCPUs (Intel Xeon).", "Together these used 11 vCPU-hours."]}}